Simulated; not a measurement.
{"formula": "NaYTiO4", "space_group": "Pbcm", "property": "band gap under pressure", "method": {"name": "r²SCAN, from cells of slightly less and more volume with the shape and atoms relaxed, at 0 K", "program": "dft", "known_error": "In our tests of r²SCAN on nine mostly stiff crystals without moments, the gap's dE/d ln V was on average 1.0 eV from the measured one and its dE/dP 7 meV per GPa, though a soft crystal's error per GPa can be many times that."}, "notes": ["The remaining notes are on the crystal's structure and ground state.", "The gap in r²SCAN is typically 20 to 30% too narrow, by our tests."], "values": {"gap_slope_with_pressure_meV_per_GPa": 26.8, "gap_slope_with_log_volume_eV": -3.19, "least_direct_gap_slope_with_log_volume_eV": -3.19, "hydrostatic_bulk_modulus_GPa": 119}, "structure": {"cell": {"a": 12.363, "b": 5.375, "c": 5.243}, "sites": [["Na", "4d", 0.0865, 0.0033, 0.25], ["Y", "4d", 0.3937, 0.0248, 0.25], ["Ti", "4d", 0.2366, 0.5089, 0.25], ["O", "4c", 0.2566, 0.25, 0], ["O", "4c", 0.7113, 0.25, 0], ["O", "4d", 0.0969, 0.5482, 0.25], ["O", "4d", 0.4355, 0.4305, 0.25]], "relaxed_in": "r²SCAN", "starting_structure": "a calculated one from the Materials Project"}, "ground_state": {"method": "r²SCAN", "program": "dft", "energy_above_hull_meV_per_atom": 21, "band_gap_eV": 2.97, "magnetic_order": "none"}, "notes_on_the_results": {"notes": ["With 2% less and more volume (steps of 0.02 in ln V), and the shape and atoms relaxed, the pressure changes by +2.49 and −2.26 GPa, which is a bulk modulus of 119 GPa. Each 1% of volume changes a by 0.39%, b by 0.29% and c by 0.32%.", "The r²SCAN gap changes by +63 meV when squeezed and by −64 meV when stretched, so dE/d ln V is −3.19 eV and dE/dP is 26.8 meV per GPa.", "The gap stays direct, so the least direct gap has nearly the same slope."]}, "run_times": {"this_property": ["r²SCAN relaxation in a fixed cell, 8 runs (28 atoms, 100 k-points): from 11 s (1 step) to 33 s (6 steps) on 16 vCPUs (AMD EPYC), summing to 3.4 min.", "r²SCAN single point with band energies, 3 runs (28 atoms, 36 k-points, bands at 33 k-points): 8 to 9 s each on 16 vCPUs (AMD EPYC), summing to 25 s.", "Together these used 61 vCPU-minutes."]}}